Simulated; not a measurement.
{"formula": "Tl2SrMnCl6", "space_group": "R-3", "property": "electric field gradients and quadrupole couplings", "method": {"name": "r²SCAN+U+rVV10 (U = 1.7 eV on Mn)", "program": "dft", "known_error": "In our tests on 74 crystals, none a known magnet or with a U, 83 quadrupole couplings lay typically 10% from the measured ones, but small ones can be far off, and in four salts with nearly degenerate d orbitals Fe's Mössbauer splittings were mostly 1.6 to 3 times too large."}, "notes": ["The gradients are for atoms at rest. Vzz is the tensor's principal value of largest size. A coupling is the size of eQVzz/h, for the isotope's tabulated quadrupole moment Q (Stone, IAEA, INDC(NDS)-0833, 2021).", "Spin–orbit coupling is left out, which can move the gradients at and beside Tl. In our tests it moved some heavy elements' by next to nothing, and Bi's in Bi₂Se₃ by over half.", "We haven't compared a gradient at Tl with measurement, so the known error doesn't cover it.", "The gradients are those of the magnetic state, whose order, uneven filling of the orbitals or slight distortion can give a site a gradient or an asymmetry that the structure's symmetry forbids. Where it makes a site's atoms differ, the largest is given. An NQR line leaves out the hyperfine field of that order, which would split it.", "The remaining notes are on the crystal's structure and ground state.", "In our tests on five chlorides and bromides, the gap in r²SCAN with a U was up to 1.5 eV too narrow.", "With spin–orbit coupling a gap in r²SCAN+U+rVV10 is usually too narrow, so it needn't be nearer the real one than the gap without.", "r²SCAN+U+rVV10 can choose the wrong magnetic order, or give one to a crystal that really has none."], "values": {"sites": {"Tl": {"Vzz_1e21_V_per_m2": 4.75, "asymmetry": 0.0}, "Sr": {"Vzz_1e21_V_per_m2": 3.41, "asymmetry": 0.0, "isotope": "87Sr", "quadrupole_coupling_size_MHz": 25.2, "highest_NQR_line_MHz": 4.19}, "Mn": {"Vzz_1e21_V_per_m2": 0.3, "asymmetry": 0.0, "isotope": "55Mn", "quadrupole_coupling_size_MHz": 2.38, "highest_NQR_line_MHz": 0.714}, "Cl": {"Vzz_1e21_V_per_m2": 4.82, "asymmetry": 0.09, "Vzz_axis": "towards a neighbouring Mn", "isotope": "35Cl", "quadrupole_coupling_size_MHz": 9.52, "highest_NQR_line_MHz": 4.77}}}, "structure": {"cell": {"a": 7.548, "c": 17.329}, "sites": [["Tl", "6c", 0, 0, 0.2658], ["Sr", "3a", 0, 0, 0], ["Mn", "3b", 0, 0, 0.5], ["Cl", "18f", 0.0299, 0.4347, 0.25]], "relaxed_in": "r²SCAN+U+rVV10 (U = 1.7 eV on Mn)", "starting_structure": "a calculated one from the Alexandria database"}, "ground_state": {"method": "r²SCAN+U+rVV10", "program": "dft", "energy_above_hull_meV_per_atom": 46, "magnetic_order": "antiferromagnetic"}, "notes_on_the_results": {"notes": ["Among the atoms of Cl, Vzz lies along 3 different directions.", "By Löwdin's projections, Cl's p orbital along the axis of Vzz holds 1.82 electrons, and the two across it 1.86 each on average. These counts move charge from anions to cations, so they compare only between sites with like neighbours, and to about 0.03 electron. In our tests an imbalance of under 0.2 electron followed the gradient poorly.", "The remaining notes are on the crystal's structure and ground state.", "The spins lie 7.2 Å or more apart and hardly couple, so they would be paramagnetic at all but the lowest temperatures."]}, "run_times": {"this_property": ["r²SCAN+U+rVV10 single point with electric field gradients (20 atoms, 81 k-points, spin-polarised): 47 s on 16 vCPUs (Intel Xeon).", "r²SCAN+U+rVV10 single point (20 atoms, 81 k-points, spin-polarised): 70 s on 16 vCPUs (Intel Xeon).", "Together these used 31 vCPU-minutes."]}}